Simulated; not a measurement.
{"formula": "Ag2MgGeO4", "space_group": "I-4", "property": "band gap", "method": {"name": "HSE06, without phonons or spin–orbit coupling, but for the values that name the coupling", "program": "dft", "known_error": "In our tests on 80 compounds of Cu or Ag, HSE06 missed the measured gap by 0.35 eV on average, and was usually too narrow."}, "notes": ["HSE06's band edges were sought on its k-mesh, at points where the ground state's bands lie at or near their edges, and where its own levels pointed to a narrower gap. So a place that symmetry doesn't fix is usually taken from those bands, and is only rough.", "Coordinates of k are in the reciprocal axes of the conventional cell."], "values": {"band_gap_eV": 1.98, "gap_type": "indirect", "valence_top_at": "near k = (0.48, 0.02, 0)", "conduction_bottom_at": "Γ", "least_direct_gap_eV": 2.19, "least_direct_gap_at": "Γ", "band_gap_with_spin_orbit_eV": 1.93}, "structure": {"cell": {"a": 5.054, "c": 8.599}, "sites": [["Ag", "2a", 0, 0, 0], ["Ag", "2c", 0, 0.5, 0.25], ["Mg", "2b", 0, 0, 0.5], ["Ge", "2d", 0, 0.5, 0.75], ["O", "8g", 0.1624, 0.2665, 0.6324]], "relaxed_in": "r²SCAN", "starting_structure": "a calculated one from the Alexandria database"}, "ground_state": {"method": "r²SCAN", "program": "dft", "energy_above_hull_meV_per_atom": 42, "band_gap_eV": 0.82, "magnetic_order": "none"}, "notes_on_the_results": {"notes": ["The gap with spin–orbit coupling is HSE06's, less the 0.05 eV that the coupling takes from the gap in r²SCAN on this structure."]}, "run_times": {"this_property": ["HSE06 single point with band energies (8 atoms, 128 k-points, bands at 1 k-point): 27 s on 16 vCPUs (Intel Xeon).", "r²SCAN+SOC single point with band energies (8 atoms, 128 k-points, with a search for the band edges over many further k-points): 15 s on 16 vCPUs (AMD EPYC).", "Together these used 11 vCPU-minutes.", "Of these, the runs added for a study of the band edges with spin–orbit coupling (methods run: r²SCAN+SOC) used 4.0 vCPU-minutes.", "A calculation may also rest on runs that weren't added for it."]}}